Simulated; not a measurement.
{"formula": "Ni2AgGa2", "space_group": "P4/mbm", "property": "electric field gradients and quadrupole couplings", "method": {"name": "r²SCAN", "program": "our DFT code", "known_error": "In our tests on 74 crystals, 83 quadrupole couplings of various elements lay typically 10% from the measured ones, and within 25% four times in five, though small ones can be far off."}, "notes": ["The gradients are for atoms at rest. Vzz is the tensor's principal value of largest size. A coupling is the size of eQVzz/h, for the isotope's tabulated quadrupole moment Q (Stone, IAEA, INDC(NDS)-0833, 2021).", "The gradient at Ni is less sure than the known error says. In our repeats of gradients over 0.3 × 10²¹ V/m² that passed our other checks, our DFT code's and VASP's sizes differed by over a quarter at 17 of 48 sites of Ni and 12 of 44 of Ir, against 4% of all others."], "caution": "Some of these results are doubtful; see the notes after them.", "structure": {"cell": {"a": 6.969, "c": 2.739}, "sites": [["Ni", "4g", 0.1483, 0.6483, 0], ["Ag", "2b", 0, 0, 0.5], ["Ga", "4h", 0.3545, 0.8545, 0.5]], "relaxed_in": "r²SCAN", "starting_structure": "a calculated one from the Alexandria database"}, "values": {"sites": {"Ni": {"Vzz_1e21_V_per_m2": -2.04, "asymmetry": 0.9, "isotope": "61Ni", "quadrupole_coupling_size_MHz": 7.97, "highest_NQR_line_MHz": 4.5}, "Ag": {"Vzz_1e21_V_per_m2": 0.99, "asymmetry": 0.0}, "Ga": {"Vzz_1e21_V_per_m2": -3.43, "asymmetry": 0.0, "Vzz_axis": "at right angles to c", "isotope": "69Ga", "quadrupole_coupling_size_MHz": 14.2, "highest_NQR_line_MHz": 7.1}}}, "ground_state": {"method": "r²SCAN", "program": "our DFT code", "energy_above_hull_meV_per_atom": 89, "magnetic_order": "none"}, "notes_on_the_results": {"notes": ["Among the atoms of Ga, Vzz lies along 2 different directions.", "By Löwdin's projections, Ga's p orbital along the axis of Vzz holds 0.89 electrons, and the two across it 0.86 each on average. These counts move charge from anions to cations, so they compare only between sites with like neighbours, and to about 0.03 electron. In our tests an imbalance of under 0.2 electron followed the gradient poorly.", "At Ni and Ag, a coarser mesh of k-points may change the gradient by up to a quarter, or by 0.04 × 10²¹ V/m² where it is small.", "Where the asymmetry is near 1, Vzz's sign and axis say little."]}, "run_times": {"this_property": ["Our DFT code, r²SCAN single point with electric field gradients (10 atoms, 2,940 k-points): 21 s on 16 vCPUs (AMD EPYC).", "Our DFT code, r²SCAN single point with electric field gradients (10 atoms, 1,372 k-points): 39 s on 4 vCPUs (AMD EPYC).", "Our DFT code, r²SCAN single point (10 atoms, 648 k-points): 25 s on 4 vCPUs (AMD EPYC).", "Together these used 9.9 vCPU-minutes."]}}